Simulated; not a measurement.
{"formula": "Ti4GeSi3", "space_group": "P2_1/m", "property": "dilute substitutional solute", "of": {"solute": "Ga"}, "method": {"name": "r²SCAN supercell, relaxed in a fixed cell and corrected for its strain", "program": "dft", "known_error": "In pure non-magnetic metals, plain r²SCAN missed 22 measured heats of solution by 0.13 eV on average and up to 0.5, 32 changes of volume by 0.6 Å³ and up to 3.8, with transition metals' the worst, and 18 bindings with a vacancy by 0.07 eV and up to 0.2, and all three heats at saturation were 0.3 to 0.7 eV too high; no compound was checked."}, "notes": ["One atom of Ga took the place of one of Si or Ge or Ti in a supercell of 96 atoms that repeats every 10.0 Å, and the atoms were relaxed in the fixed cell. Each of eight unlike sites was calculated.", "No site between the atoms was calculated. Each relaxation kept its starting symmetry, so a lower form with less would have been missed. Zero-point motion and the entropy of vibrations are left out.", "An element's sites are numbered in the order in which the structure lists them."], "values": {"replaces": "Si", "site": ["Si", "2e", 0.8465, 0.25, 0.2735], "heat_of_solution_from_its_element_eV": 0.08, "chemical_potential_of_the_replaced_atom_for_that_heat_from_its_element_eV": -0.27, "heat_of_solution_at_saturation_eV": 0.17, "change_of_volume_Å3_per_solute_atom": 2.8}, "structure": {"cell": {"a": 5.018, "b": 3.649, "c": 13.133, "beta": 90.07}, "sites": [["Ti", "2e", 0.1252, 0.25, 0.0842], ["Ti", "2e", 0.1288, 0.25, 0.5871], ["Ti", "2e", 0.3662, 0.25, 0.8399], ["Ti", "2e", 0.3715, 0.25, 0.3413], ["Ge", "2e", 0.847, 0.25, 0.7737], ["Si", "2e", 0.6423, 0.25, 0.0223], ["Si", "2e", 0.6446, 0.25, 0.5214], ["Si", "2e", 0.8465, 0.25, 0.2735]], "relaxed_in": "r²SCAN", "starting_structure": "an ordered model of a disordered alloy, made by putting other elements into a structure from the Materials Project or the Crystallography Open Database and relaxing it with the learned potential PET-OMat"}, "ground_state": {"method": "r²SCAN", "program": "dft", "energy_above_hull_meV_per_atom": 14, "magnetic_order": "none"}, "notes_on_the_results": {"notes": ["Its heat of solution on Si3 is 0.08 eV, counted from α-Ga (space group Cmce). That is for the growth of the host that favours the solute most, with a chemical potential, counted from the element at 0 K, of −0.27 eV for Si, in equilibrium with solid Ti₅Ge₄ from the Materials Project and solid TiSi from the Materials Project. It would be 0.14 eV on Ge, 0.25 eV on Si2, 0.27 eV on Si1, 2.34 eV on Ti1, 2.43 eV on Ti2, 2.49 eV on Ti4 and 2.62 eV on Ti3, in the growth that favours each. At saturation the heat on Si3 is 0.17 eV, with chemical potentials, counted from the elements at 0 K, of −0.09 eV for Ga and −0.27 eV for Si, in equilibrium with solid Ti₅Ge₄ from the Materials Project, solid TiSi from the Materials Project and solid TiGa₃ from the Materials Project. The higher that is, the less dissolves.", "Relaxing moves the nearest atoms: 2 Ge by 0.01 Å inwards on average; 7 Ti by 0.04 Å outwards on average. By the cell's stress and the host's bulk modulus, each atom of Ga would swell the crystal by 2.8 Å³, or 19% of a mean atom's volume. No moment was put on the solute."]}, "run_times": {"this_property": ["Choice of a supercell: 2 s on 16 vCPUs (AMD EPYC).", "r²SCAN single point, 19 runs: from 19 s (16 atoms, 576 k-points) to 5.7 min (96 atoms, 96 k-points) on 16 vCPUs (AMD EPYC), summing to 55 min.", "r²SCAN relaxation in a fixed cell, 16 runs (96 atoms, 12 k-points): from 65 s (4 steps) to 2.1 min (5 steps) on 16 vCPUs (AMD EPYC), summing to 24 min.", "Together these used 21 vCPU-hours.", "Its runs, timed or not, include those on the perfect crystal, but not any shared ones behind its elements' energies and its competing phases."]}}